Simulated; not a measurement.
{"formula": "Hf2TiPt", "space_group": "P4/mmm", "property": "orbital make-up of the electronic states", "method": {"name": "r²SCAN, with Löwdin's projections of the states", "program": "our DFT code", "known_error": "In our tests on 61 crystals, our DFT code and VASP agreed within 0.05 eV on a centre and 1 point on a share nine times in ten, but another choice of orbitals often changes a share by 10 to 60% of itself, and typically moves a centre by 0.1 eV, or by 0.3 for an early metal's d and 0.7 for a metal's p."}, "notes": ["Our DFT code projects the states on free atoms' orbitals, made orthogonal by Löwdin's method, and our own script averages over energy, so counts and shares are approximate.", "A shell's centre is the mean energy of the middle 80% of its filled states, over all its element's atoms, and its marks are the means around their 10% and 90% points. Its count includes its share of the bonds, so a formally empty shell has one too.", "Energies are from the Fermi level, and states are counted down to −12 eV, or −17 for Hf 5d and Ti 3d. A shell may have gaps between its marks, so its centre is a mean and needn't be a level. Weight in a distant band can pull a mark far out, and the centre too.", "Densities of states are of both spins, and are converged to about 5%, except beside narrow peaks and in dips. Those at the Fermi level are averaged over about 0.1 eV, so beside a steep edge they take in its tail.", "The rest of the states lies in shells that aren't named, such as most elements' outer s, or in no orbital, as between the atoms. Most metals' empty p shells aren't projected on, so their neighbours' counts and shares take in part of that weight.", "These states are calculated without spin–orbit coupling, which would split Hf 5d and Pt 5d.", "The remaining notes are on the crystal's structure and ground state.", "r²SCAN can give a metal moments that are too large, or that the real one lacks, and can choose the wrong order."], "values": {"filled_shells": {"Hf 5d": {"electrons_per_atom": 3.0, "centre_eV": -2.24, "lower_mark_eV": -5.1, "upper_mark_eV": -0.5}, "Ti 3d": {"electrons_per_atom": 2.9, "centre_eV": -1.16, "lower_mark_eV": -2.8, "upper_mark_eV": -0.5}, "Pt 5d": {"electrons_per_atom": 8.9, "centre_eV": -4.24, "lower_mark_eV": -5.3, "upper_mark_eV": -2.3}}, "states_at_the_fermi_level_per_eV_per_atom": 0.57, "mean_states_per_eV_per_atom_in_ranges_from_the_fermi_level": {"−1.5 to 0 eV": 1.01, "−0.3 to 0 eV": 0.52, "0 to 0.3 eV": 0.84, "0 to 1.5 eV": 0.97}, "shares_at_the_fermi_level_percent": {"Hf 5d": 52, "Ti 3d": 19, "Pt 5d": 9, "the rest": 21}, "states_at_the_fermi_level_per_eV_per_atom_of_its_element": {"Hf 5d": 0.59, "Ti 3d": 0.43, "Pt 5d": 0.2}}, "structure": {"cell": {"a": 3.381, "c": 6.603}, "sites": [["Hf", "2g", 0, 0, 0.2572], ["Ti", "1c", 0.5, 0.5, 0], ["Pt", "1d", 0.5, 0.5, 0.5]], "relaxed_in": "r²SCAN", "starting_structure": "a calculated one from the Alexandria database"}, "ground_state": {"method": "r²SCAN", "program": "our DFT code", "energy_above_hull_meV_per_atom": 78, "magnetic_order": "antiferromagnetic"}, "notes_on_the_results": {"notes": ["Within 1.5 eV of the Fermi level the density of states, per eV and atom and averaged over about 0.1 eV, is highest (1.42) at −1.45 eV. It stays above half of that from −1.88 to −0.38 eV, which reaches beyond those 1.5 eV. Within 1.5 eV of the Fermi level it is lowest (0.52) at −0.15 eV."]}, "run_times": {"this_property": ["Our DFT code, r²SCAN single point with density of states (8 atoms, 384 k-points, 1,960-point k-mesh for the density of states, spin-polarised): 50 s on 16 vCPUs (Intel Xeon)."]}}